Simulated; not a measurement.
{"formula": "Ba2N2S", "space_group": "C2/c", "property": "magnetic ground state among collinear orders", "method": {"name": "r²SCAN+rVV10", "program": "dft", "known_error": "On insulators without a U in our tests, it told rightly whether a magnet has a net moment or is an antiferromagnet in 124 of 135, missed measured ordered moments by 0.4 μB on average, and gave an order to 9 of 22 that really have none. Its competing phases and elements may have used any of our builds. Put on one zero, their energies agreed within 0.13 meV per atom in nine of ten, but about one magnetic run in fifty ended in another state."}, "notes": ["The moments are spins alone, and a site's is that within a sphere whose radius is about 0.4 of its atom's shortest bond."], "caution": "Some of these results are doubtful; see the notes after them.", "values": {"magnetic_order": "antiferromagnetic", "kind_of_order_is_decided_in_this_method": true, "net_moment_μB_per_formula_unit": 0.0, "site_moments_μB": {"N": [0.24, -0.24]}, "list_of_orders": [{"order": "the ground state's order (spins opposed in all of the N–N pairs at 3.64 Å, half at 3.97 Å, half at 6.84 Å, none at 7.08 Å and half at 7.12 Å)", "energy_meV_per_magnetic_atom": -51}, {"order": "spins opposed in all of the N–N pairs at 3.64 Å, half at 3.97 Å, half at 6.84 Å, all at 7.08 Å and all at 7.12 Å", "energy_meV_per_magnetic_atom": -50}, {"order": "parallel spins", "energy_meV_per_magnetic_atom": 0}, {"order": "spins opposed in none of the N–N pairs at 3.64 Å, none at 3.97 Å, all at 6.84 Å, none at 7.08 Å and all at 7.12 Å", "energy_meV_per_magnetic_atom": 2.7}]}, "structure": {"cell": {"a": 14.892, "b": 4.409, "c": 7.55, "beta": 102.65}, "sites": [["Ba", "8f", 0.129, 0.2136, 0.137], ["N", "8f", 0.2275, 0.3522, 0.5248], ["S", "4e", 0, 0.7184, 0.25]], "relaxed_in": "r²SCAN+rVV10", "starting_structure": "a calculated one from the Alexandria database"}, "ground_state": {"method": "r²SCAN+rVV10", "program": "dft", "energy_above_hull_meV_per_atom": 32}, "notes_on_the_results": {"notes": ["By their coarse meshes of k-points, the list's energies can be several meV off.", "Spins are parallel out to 1.23 Å, and opposed in all of the N–N pairs at 3.61 Å and in half at 3.99 Å.", "This is the lowest state found from seven collinear starts. The list's distances and energies, per N, are from rougher runs with fewer k-points, on the structure relaxed from parallel spins. With the two compared states relaxed and with the full k-points, this state lies 54 meV per N below parallel spins. The list leaves out further states, from +4.1 up. In the list, the states at 0 and +2.7 are metals.", "In its magnetic order, a distortion shifts atoms by up to 0.01 Å, which is averaged out in the structure that is given.", "Where a spin is spread over several atoms, as here, the gap in r²SCAN+rVV10 was typically about half of HSE06's in our tests."]}}